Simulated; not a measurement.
{"formula": "GaCrMoO6", "space_group": "P4_2nm", "property": "electric field gradients and quadrupole couplings", "method": {"name": "r²SCAN+U (U = 1 eV on Cr and 2.7 eV on Mo)", "program": "dft", "known_error": "In our tests on 74 crystals, none a known magnet or with a U, 83 quadrupole couplings lay typically 10% from the measured ones, but small ones can be far off, and in four salts with nearly degenerate d orbitals Fe's Mössbauer splittings were mostly 1.6 to 3 times too large."}, "notes": ["The gradients are for atoms at rest. Vzz is the tensor's principal value of largest size. A coupling is the size of eQVzz/h, for the isotope's tabulated quadrupole moment Q (Stone, IAEA, INDC(NDS)-0833, 2021). A site's number counts its element's sites in the structure's order.", "The gradients are those of the magnetic state, whose order, uneven filling of the orbitals or slight distortion can give a site a gradient or an asymmetry that the structure's symmetry forbids. Where it makes a site's atoms differ, the largest is given. An NQR line leaves out the hyperfine field of that order, which would split it.", "The remaining notes are on the crystal's structure and ground state.", "In our tests on oxides, the gap in r²SCAN with a U missed measured ones by 0.5 eV on average, and was about as often too wide as too narrow.", "r²SCAN+U can choose the wrong magnetic order, or give one to a crystal that really has none."], "caution": "Some of these results are doubtful; see the notes after them.", "structure": {"cell": {"a": 4.579, "c": 8.869}, "sites": [["Ga", "2a", 0, 0, 0], ["Cr", "2a", 0, 0, 0.3293], ["Mo", "2a", 0, 0, 0.6635], ["O", "4c", 0.1948, 0.1948, 0.8256], ["O", "4c", 0.1956, 0.1956, 0.5043], ["O", "4c", 0.2001, 0.2001, 0.1641]], "relaxed_in": "r²SCAN+U (U = 1 eV on Cr and 2.7 eV on Mo)", "starting_structure": "a calculated one from the Alexandria database"}, "values": {"sites": {"Ga": {"Vzz_1e21_V_per_m2": -1.1, "asymmetry": 0.54, "Vzz_axis": "along c", "isotope": "69Ga", "quadrupole_coupling_size_MHz": 4.53, "highest_NQR_line_MHz": 2.37}, "Cr": {"Vzz_1e21_V_per_m2": 0.36, "asymmetry": 0.02, "isotope": "53Cr", "quadrupole_coupling_size_MHz": 1.31, "highest_NQR_line_MHz": 0.658}, "Mo": {"Vzz_1e21_V_per_m2": -3.33, "asymmetry": 0.93, "isotope": "95Mo", "quadrupole_coupling_size_MHz": 1.77, "highest_NQR_line_MHz": 0.473}, "O1": {"Vzz_1e21_V_per_m2": -3.89, "asymmetry": 0.8, "isotope": "17O", "quadrupole_coupling_size_MHz": 2.41, "highest_NQR_line_MHz": 0.657}, "O2": {"Vzz_1e21_V_per_m2": -4.51, "asymmetry": 0.99, "isotope": "17O", "quadrupole_coupling_size_MHz": 2.79, "highest_NQR_line_MHz": 0.739}, "O3": {"Vzz_1e21_V_per_m2": -5.54, "asymmetry": 0.35, "isotope": "17O", "quadrupole_coupling_size_MHz": 3.43, "highest_NQR_line_MHz": 1.01}}}, "ground_state": {"method": "r²SCAN+U", "program": "dft", "energy_above_hull_meV_per_atom": 45, "magnetic_order": "antiferromagnetic"}, "notes_on_the_results": {"notes": ["By Löwdin's projections, Ga's p orbital along the axis of Vzz holds 0.45 electrons, and the two across it 0.43 each on average. These counts move charge from anions to cations, so they compare only between sites with like neighbours, and to about 0.03 electron. In our tests an imbalance of under 0.2 electron followed the gradient poorly.", "Where the asymmetry is near 1, Vzz's sign and axis say little."]}, "run_times": {"this_property": ["r²SCAN+U single point with electric field gradients (36 atoms, 128 k-points, spin-polarised): 32 s on 16 vCPUs (AMD EPYC).", "r²SCAN+U single point (36 atoms, 128 k-points, spin-polarised): 42 s on 16 vCPUs (AMD EPYC).", "Together these used 20 vCPU-minutes."]}}